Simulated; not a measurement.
{"material": "amorphous Y₂₉Hf₂₈Al₂₅La₁₈ oxide", "nominal_atomic_percent": {"Al": 9.47, "Hf": 10.61, "La": 6.82, "O": 62.12, "Y": 10.98}, "how_its_cells_were_made": "The learned potential PET-MAD-S 1.6 cooled 6 melts of about 102 atoms (starting temperature 4200 to 4400 K) at 92 to 98 K/ps, with its pressure corrected to DFT's, to 45% of their starting temperature, and then to 300 K in a few ps. VASP, in r²SCAN+rVV10 without spin, then relaxed each glass's atoms and volume at 0 K. Springs kept the hot anions from pairing. So fast a quench leaves more disorder than a real glass has, and the composition may really crystallise or unmix.", "cell": "Number 4 of 6. One cell's values scatter about the glass's.", "atoms_in_the_cell": {"Al": 10, "Hf": 10, "La": 7, "O": 62, "Y": 11}, "structure": {"method": "A learned potential's quench, last relaxed in r²SCAN+rVV10 by our DFT code.", "cubic_cell_side_angstrom": 11.049, "positions_angstrom": {"Al": [[10.99, 4.24, 10.46], [5.88, 5.7, 9.06], [3.74, 6.04, 6.71], [2.95, 9.89, 7.92], [10.47, 7.83, 1.39], [3.03, 4.55, 8.99], [0.25, 5.09, 2.18], [8.32, 4.29, 10.2], [8.07, 11.03, 7.21], [2.91, 4.29, 3.86]], "Hf": [[3.64, 1.35, 1.66], [9.92, 1.4, 9.66], [0.89, 2.07, 3.3], [6.06, 3.54, 3.8], [5.35, 7.27, 4.06], [1.16, 7.13, 9.13], [4.83, 9.04, 1.09], [2.07, 1.81, 9.48], [8.78, 2.82, 1.81], [5.56, 3.06, 10.25]], "La": [[2.3, 9.8, 4.1], [8.45, 8.5, 9.78], [9.24, 5.86, 7.77], [7.41, 6.23, 1.34], [3.5, 1.72, 6.26], [8.93, 5.14, 4.54], [3.25, 5.85, 1.03]], "O": [[8.22, 10.38, 3.42], [3.31, 0.53, 8.43], [5.71, 2.0, 8.56], [5.11, 6.82, 6.0], [8.3, 7.33, 6.25], [10.23, 10.49, 10.33], [10.87, 5.21, 6.02], [1.96, 3.01, 4.82], [8.79, 8.35, 1.05], [2.15, 3.36, 8.0], [9.58, 3.51, 9.24], [7.24, 9.95, 8.26], [2.09, 10.11, 6.43], [0.35, 7.69, 10.94], [8.79, 1.4, 0.35], [8.55, 1.26, 8.24], [7.6, 2.05, 3.4], [7.65, 4.4, 2.68], [6.21, 9.51, 10.84], [0.22, 5.36, 9.07], [2.52, 0.59, 11.03], [10.27, 6.5, 2.52], [5.1, 1.37, 0.1], [4.6, 4.9, 3.28], [4.04, 0.08, 4.92], [8.48, 6.09, 10.18], [1.05, 4.96, 0.64], [7.04, 4.34, 8.8], [3.09, 8.45, 0.49], [6.15, 8.98, 4.72], [4.45, 5.12, 8.06], [5.34, 5.26, 10.7], [7.23, 3.44, 0.28], [2.6, 3.07, 2.36], [7.01, 4.49, 5.4], [5.34, 7.34, 1.9], [3.45, 3.32, 10.21], [5.07, 2.04, 2.86], [0.48, 2.51, 10.55], [10.4, 7.87, 8.26], [0.08, 9.37, 1.97], [7.45, 6.94, 3.58], [9.21, 2.95, 5.97], [2.71, 6.04, 9.84], [5.37, 2.59, 5.46], [4.57, 9.33, 8.04], [0.27, 1.22, 5.05], [10.12, 1.3, 2.59], [0.1, 8.45, 5.11], [3.4, 7.81, 3.89], [1.68, 9.21, 8.95], [6.65, 7.17, 8.67], [4.49, 10.54, 2.29], [7.15, 0.74, 5.95], [0.46, 1.18, 8.26], [1.95, 0.53, 2.6], [1.7, 5.47, 3.18], [3.03, 5.15, 5.44], [9.26, 10.27, 6.19], [10.53, 3.71, 3.01], [9.59, 4.3, 0.6], [2.26, 6.93, 7.24]], "Y": [[9.14, 1.03, 4.68], [5.99, 0.22, 4.02], [9.28, 10.6, 1.5], [7.1, 2.84, 6.93], [0.1, 9.6, 7.04], [1.3, 6.57, 5.16], [1.31, 9.78, 0.1], [5.46, 10.96, 9.3], [0.28, 3.01, 6.55], [8.77, 8.56, 4.52], [6.24, 8.4, 6.94]]}}, "density": {"method": "The volume that VASP's r²SCAN+rVV10 gave after the learned potential's quench.", "known_error": "It was 4% from the measured density (root mean square) in 45 oxide glasses and dense films.", "g_per_cm3": 6.15}, "thermal_conductivity": {"method": "Calculated by the harmonic theory of Allen and Feldman, in r²SCAN+rVV10 without spin, by our plane-wave PAW DFT code. That relaxed the cell's atoms again at its volume, to 0.003 eV/Å, and found its force constants by perturbation theory, at 500 eV and Γ. They were interpolated to 4×4×4 wavevectors, with the long-ranged forces of the Born charges. A mode's diffusivity sums its couplings to the others by the heat flux, and we gave that sum's delta function a Gaussian's standard deviation of 1.1 meV, which is four spacings of the lower half of the modes. The modes have Bose–Einstein statistics, and the structure is frozen at every temperature. Anharmonicity, the long free paths of sound waves, any electrons' heat and a film's interfaces are left out.", "known_error": "It usually reads low, and it failed its check on films. For about 55 bulk oxide glasses at room temperature, it gave a median 0.8 of the measured value, and 0.65 to 1.1 for eight in ten. About a quarter of those were measured as diffusivities, which we multiplied by our own heat capacities. For 19 oxide and nitride films the median was 0.8 too, but that range was 0.5 to 1.6, and it predicted the changes between one laboratory's films no better than assuming none. In–Zn and In–Ga–Zn oxides read 0.45 to 0.75, and no oxide of Hf or Zr could be checked. Other temperatures are nearly unchecked, and the cold values can be much lower still, as Si₃N₄'s was at 100 K.", "at_300_k_w_per_m_k": 0.787, "along_x_y_and_z_at_300_k_w_per_m_k": [0.853, 0.757, 0.75], "by_temperature_w_per_m_k": {"100 K": 0.387, "150 K": 0.541, "200 K": 0.653, "250 K": 0.732, "300 K": 0.787, "400 K": 0.855, "500 K": 0.892, "600 K": 0.914}}, "dielectric_response": {"method": "Perturbation theory in r²SCAN+rVV10 by our DFT code, on a shifted 2×2×2 mesh, with the ions' part from the harmonic modes at Γ. One soft mode can dominate that part in a cell.", "known_error": "These weren't themselves checked against measurements. In 356 oxide cells both constants were a median 2% above those of a method in VASP, whose static constant erred by about 25% against measured oxides. That one was 1.6 to 1.8 times too high for five of nine films with much La or Zr, and only 0.4 to 0.6 of the four highest measured constants, those of Nb₂O₅, SrTa₂O₆, LaLuO₃ and a bismuth borate.", "electronic_dielectric_constant": 3.83, "static_dielectric_constant": 18.9, "mean_born_charges_e": {"Al": 2.77, "Hf": 4.64, "La": 4.13, "O": -2.33, "Y": 3.74}}, "run_times": ["r²SCAN+rVV10 relaxation, perturbation theory with a field and Allen–Feldman sums in our DFT code (100 atoms): 687 s on 16 vCPUs (AMD EPYC)."]}